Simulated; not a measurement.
{"formula": "Ca2Tl2N", "space_group": "P-3m1", "property": "Bader charges", "method": {"name": "r²SCAN, with Bader's analysis of the density", "program": "our DFT code", "known_error": "In our tests on over 100 crystals, our DFT code's and VASP's mean charges of an element differed by 0.01 e in the median, and by about 0.3 e at most, in perchlorates, where our DFT code's match a calculation with all the electrons."}, "notes": ["A Bader charge is not an oxidation state: in a salt it's usually smaller, and in an alloy it also counts how the atoms share the space.", "Our own script averages the atoms' charges, and gives any maximum of the density on a bond between two like atoms of a non-metal or metalloid to those atoms.", "Electrons between the atoms, as in an electride, count as an atom's unless the density has a maximum there.", "The values leave out spin–orbit coupling."], "structure": {"cell": {"a": 3.561, "c": 10.757}, "sites": [["Ca", "2d", "1/3", "2/3", 0.1158], ["Tl", "2d", "1/3", "2/3", 0.6219], ["N", "1a", 0, 0, 0]], "relaxed_in": "r²SCAN", "starting_structure": "a calculated one from the Alexandria database"}, "values": {"mean_charges_e": {"Ca": 1.37, "Tl": -0.36, "N": -2.02}, "mean_basin_volumes_Å3": {"Ca": 14.3, "Tl": 34.5, "N": 20.5}}, "ground_state": {"method": "r²SCAN", "program": "our DFT code", "energy_above_hull_meV_per_atom": 0, "magnetic_order": "none"}, "notes_on_the_results": {"notes": ["The remaining notes are on the crystal's structure and ground state.", "Spin–orbit coupling takes the ground state's density of states at the Fermi level from 0.30 to 0.18 per eV per atom."]}, "run_times": {"this_property": ["Our DFT code, r²SCAN single point with Bader charges (5 atoms, 960 k-points): 19 s on 4 vCPUs (Intel Xeon)."]}}